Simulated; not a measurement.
{"material": "amorphous SiO₂/largely crystalline HfO₂ with an oxide layer of 75% Li and 25% Ga", "family": "dipole layers between amorphous silica and largely crystalline hafnia", "design": {"dopant": "Li", "codopant": "Ga", "share": 25}, "added_cations_1e14_per_cm2": {"Ga": 1.81, "Li": 5.44}, "method": "Learned potentials made this structure. NEP89 quenched the two films, and PET-MAD relaxed them, and then, with every mass set to 25 u, melted the middle of the stack at 5000 K, held it at 3200 K for 4.5 ps, cooled it to 1400 K in 9 ps and then to 100 K, and relaxed it. r²SCAN at 500 eV (PAW, Γ point, dipole correction) then relaxed it for up to 12 steps, towards 0.12 eV/Å. Atoms tagged 0 stayed where the potentials put them, and those tagged 2 moved as one body. The undoped stacks' and crystalline oxides' values were calculated beforehand in the DFT code, with the same PAW files. A threshold shift is the vacuum step of a blank, which is the same stack with a layer of HfO₂, less this stack's.", "check_against_measurements": "This method missed its check: for six elements, differences between mean shifts were 0.32 V off, where 0.25 was allowed and predicting no change gives 0.44. That supports a large change's direction, and not its size. The other quantities are unchecked. No measured shift was compared for Ga. No measured shift was compared for Li.", "limits": "There is no silicon channel, gate metal or fixed charge, and the layer was put at the interface by hand. The potentials have no explicit long-range electrostatics. PET-MAD's energies favour large dipoles more than r²SCAN's do, so it probably exaggerates differences between layers. The slab's free faces can set its gap. The melt's height is fixed by an assumed volume for each oxide, which the added thickness mostly repeats.", "note": "This is one small glass. Its step scatters from glass to glass by 0.6 to 1.2 V, depending on the layer, so only the mean of many is a prediction. A state's shares are as the DFT code divides it among the atoms, and another division would give other shares.", "zero_of_the_shifts": "The blank only adds HfO₂ to HfO₂, which should shift nothing, yet its vacuum step lies 0.26 ± 0.05 V from that of the stack with no layer, for an unknown cause. So the zero of these shifts is unsure by about that much, and those from the blank were mostly more negative than the measured ones.", "threshold_shift_of_all_cells_V": {"mean": -0.715, "standard_error": 0.075, "cells": 126, "mean_from_the_stack_with_no_layer": -0.449}, "r2SCAN": {"vacuum_step_hafnia_less_silica_eV": 0.502, "slab_gap_eV": 3.741, "highest_filled_state_shares": {"O": 0.93, "Si": 0.0, "Hf": 0.04, "Li": 0.02, "Ga": 0.0}, "lowest_empty_state_shares": {"O": 0.67, "Si": 0.3, "Hf": 0.0, "Li": 0.02, "Ga": 0.0}, "threshold_shift_V": -2.179, "largest_force_left_eV_per_angstrom": 0.116, "dopants": {"Ga": {"effective_coordination_number": 3.88, "oxygen_bond_angstrom": 1.846, "share_of_its_oxygens_on_Si": 0.38, "share_of_its_oxygens_on_Hf": 0.62}, "Li": {"effective_coordination_number": 2.74, "oxygen_bond_angstrom": 1.947, "share_of_its_oxygens_on_Si": 0.47, "share_of_its_oxygens_on_Hf": 0.6}}, "Si_O_Si_bridges": 45, "oxygens_on_one_Si": 6, "O_O_bonds": 0}, "structure_from_the_learned_potentials": {"cell_angstrom": [10.5, 10.5, 28.0], "elements": "O O O O Si O O Si Si Si O O Si O O O O Si Si O O O O O Si Si O Si O O O O O Si Si Si O Si Si Si Si O O O O O O Si O O O O O O O O O O Si Si Si O O Si O O Si O O O Si O O O Hf O O Hf O O O Hf O O Hf O Hf Hf O O O O Hf Hf Hf O O O Hf Hf O O O O O O O Hf Hf Hf Hf O O Hf Hf O O O O Hf O O Hf Hf O Hf O Hf O O O Hf O O O O O O Hf O O O O O Li O Li Li Ga O Li O O O Ga Li Li O", "tags": "01001011111001110110111010011010100000000111001001101010000100000110111021211212122221222112111221122222221111111222111112112112121212122222121111111111111111", "positions_angstrom": [[6.782, 2.084, 7.605], [10.144, 8.604, 10.558], [2.41, 1.189, 8.402], [6.141, 0.869, 5.365], [2.963, 4.93, 13.819], [6.708, 7.78, 6.634], [5.902, 9.688, 18.706], [9.331, 1.318, 11.886], [9.834, 4.806, 9.809], [6.716, 8.647, 12.158], [2.411, 2.587, 11.754], [4.824, 8.987, 5.486], [7.979, 6.825, 7.052], [5.154, 2.175, 12.043], [4.728, 6.002, 10.141], [8.552, 3.874, 9.988], [10.348, 5.186, 8.287], [2.454, 0.251, 9.781], [8.908, 7.66, 10.024], [9.706, 1.882, 8.008], [1.307, 0.154, 10.932], [7.475, 8.787, 13.567], [0.618, 4.235, 10.673], [5.014, 4.557, 7.802], [6.331, 1.16, 11.528], [10.426, 5.354, 6.672], [1.465, 5.712, 6.22], [1.059, 3.457, 12.017], [2.401, 9.235, 9.235], [2.702, 5.34, 8.497], [9.38, 6.205, 10.516], [10.083, 3.88, 6.115], [10.251, 2.536, 12.49], [9.359, 0.531, 8.842], [7.016, 2.098, 5.992], [4.957, 0.007, 6.093], [5.346, 5.989, 5.544], [6.513, 0.741, 8.462], [1.21, 9.049, 8.125], [5.143, 7.518, 6.153], [9.977, 2.309, 6.461], [7.624, 8.179, 10.87], [9.801, 10.409, 12.512], [1.508, 4.375, 13.26], [9.336, 6.486, 6.176], [7.905, 10.429, 8.481], [3.776, 0.838, 10.463], [2.366, 6.455, 7.37], [0.948, 1.643, 6.126], [6.094, 10.12, 11.819], [6.317, 1.388, 9.912], [7.331, 5.355, 7.241], [2.569, 5.886, 15.048], [8.602, 1.874, 5.652], [4.068, 3.503, 9.956], [1.222, 7.476, 7.916], [6.362, 3.542, 5.592], [3.753, 7.246, 7.016], [2.174, 0.802, 6.806], [4.95, 6.153, 11.776], [5.979, 4.816, 6.522], [10.334, 9.829, 8.401], [5.356, 10.391, 7.691], [4.13, 4.898, 9.118], [1.809, 9.721, 6.778], [3.539, 5.926, 12.597], [3.843, 2.348, 11.064], [3.577, 0.885, 5.986], [9.431, 1.089, 10.311], [6.043, 5.044, 12.219], [0.434, 9.469, 11.722], [8.545, 7.534, 8.371], [7.586, 5.646, 20.808], [2.003, 4.106, 17.795], [2.334, 6.765, 21.105], [2.351, 6.919, 18.945], [4.094, 3.796, 14.079], [9.336, 1.514, 21.106], [4.026, 10.066, 17.072], [7.584, 8.172, 20.616], [7.284, 3.334, 14.187], [4.084, 4.181, 22.205], [4.076, 2.925, 20.622], [5.834, 8.138, 22.568], [2.334, 1.516, 21.106], [7.684, 7.169, 16.932], [5.836, 6.764, 21.1], [4.083, 9.43, 22.203], [2.337, 5.331, 22.635], [0.425, 9.642, 16.721], [1.144, 8.723, 12.913], [0.581, 8.172, 20.619], [7.553, 8.466, 18.518], [9.408, 0.338, 17.162], [3.892, 3.045, 18.37], [5.837, 5.33, 22.628], [0.582, 2.922, 20.624], [7.575, 9.842, 16.764], [5.675, 0.591, 17.108], [5.835, 1.514, 21.105], [9.335, 2.886, 22.576], [2.332, 8.138, 22.574], [5.834, 0.078, 22.631], [2.335, 0.08, 22.632], [4.084, 0.399, 20.813], [7.584, 2.922, 20.621], [7.199, 4.735, 17.665], [8.778, 2.763, 15.278], [7.721, 3.087, 18.574], [0.561, 2.879, 18.434], [4.046, 8.633, 18.515], [4.077, 7.334, 16.948], [7.745, 2.052, 16.845], [0.584, 9.427, 22.203], [7.585, 9.426, 22.202], [9.335, 0.077, 22.633], [9.032, 0.627, 14.972], [5.843, 2.062, 18.867], [5.878, 7.121, 18.95], [9.181, 5.786, 17.278], [9.291, 6.995, 19.002], [7.585, 0.397, 20.814], [2.527, 5.958, 17.145], [5.82, 6.13, 17.039], [9.334, 8.135, 22.571], [0.574, 8.347, 18.438], [2.298, 1.799, 18.923], [7.586, 4.18, 22.201], [4.376, 2.166, 16.722], [9.333, 5.329, 22.63], [4.354, 4.878, 17.731], [0.585, 4.178, 22.208], [0.021, 2.041, 16.692], [5.833, 2.889, 22.573], [2.208, 9.423, 18.781], [0.585, 0.395, 20.813], [0.586, 5.644, 20.815], [2.333, 2.889, 22.578], [9.336, 6.763, 21.101], [4.076, 8.174, 20.619], [9.325, 9.504, 18.72], [4.083, 5.648, 20.814], [9.452, 4.526, 15.747], [0.555, 6.728, 17.05], [2.281, 0.19, 17.434], [9.312, 1.654, 18.959], [7.33, 3.608, 8.745], [2.236, 7.504, 13.707], [5.891, 4.464, 14.01], [5.918, 0.582, 15.072], [4.622, 2.022, 14.83], [9.534, 4.226, 18.572], [5.436, 7.648, 12.135], [5.839, 5.834, 15.129], [7.429, 10.121, 14.826], [0.075, 9.794, 14.447], [7.623, 4.124, 11.649], [7.757, 1.672, 12.136]]}, "structure_after_r2SCAN": {"cell_angstrom": [10.5, 10.5, 28.0], "elements": "O O O O Si O O Si Si Si O O Si O O O O Si Si O O O O O Si Si O Si O O O O O Si Si Si O Si Si Si Si O O O O O O Si O O O O O O O O O O Si Si Si O O Si O O Si O O O Si O O O Hf O O Hf O O O Hf O O Hf O Hf Hf O O O O Hf Hf Hf O O O Hf Hf O O O O O O O Hf Hf Hf Hf O O Hf Hf O O O O Hf O O Hf Hf O Hf O Hf O O O Hf O O O O O O Hf O O O O O Li O Li Li Ga O Li O O O Ga Li Li O", "tags": "01001011111001110110111010011010100000000111001001101010000100000110111021211212122221222112111221122222221111111222111112112112121212122222121111111111111111", "positions_angstrom": [[6.782, 2.084, 7.605], [10.176, 8.566, 10.522], [2.41, 1.189, 8.402], [6.141, 0.869, 5.365], [2.906, 5.052, 13.58], [6.708, 7.78, 6.634], [5.77, 10.036, 18.349], [9.311, 1.24, 11.915], [9.782, 4.772, 9.781], [6.66, 8.689, 12.049], [2.361, 2.545, 11.72], [4.824, 8.987, 5.486], [7.979, 6.825, 7.052], [5.131, 2.165, 12.038], [4.737, 6.122, 9.965], [8.488, 3.872, 9.976], [10.348, 5.186, 8.287], [2.47, 0.248, 9.763], [8.92, 7.636, 10.019], [9.706, 1.882, 8.008], [1.298, 0.159, 10.868], [7.394, 8.958, 13.443], [0.567, 4.142, 10.592], [5.014, 4.557, 7.802], [6.289, 1.148, 11.488], [10.426, 5.354, 6.672], [1.465, 5.712, 6.22], [1.008, 3.422, 11.956], [2.43, 9.235, 9.209], [2.702, 5.34, 8.497], [9.376, 6.177, 10.505], [10.083, 3.88, 6.115], [10.2, 2.517, 12.489], [9.359, 0.531, 8.842], [7.016, 2.098, 5.992], [4.957, 0.007, 6.093], [5.346, 5.989, 5.544], [6.513, 0.741, 8.462], [1.21, 9.049, 8.125], [5.143, 7.518, 6.153], [9.977, 2.309, 6.461], [7.627, 8.166, 10.833], [9.86, 10.337, 12.481], [1.45, 4.408, 13.139], [9.336, 6.486, 6.176], [7.905, 10.429, 8.481], [3.782, 0.863, 10.432], [2.366, 6.455, 7.37], [0.948, 1.643, 6.126], [5.983, 10.096, 11.577], [6.324, 1.483, 9.88], [7.331, 5.355, 7.241], [2.55, 6.086, 14.746], [8.602, 1.874, 5.652], [4.068, 3.546, 10.0], [1.222, 7.476, 7.916], [6.362, 3.542, 5.592], [3.753, 7.246, 7.016], [2.174, 0.802, 6.806], [4.908, 6.23, 11.598], [5.979, 4.816, 6.522], [10.334, 9.829, 8.401], [5.356, 10.391, 7.691], [4.13, 4.898, 9.118], [1.809, 9.721, 6.778], [3.449, 5.983, 12.304], [3.818, 2.358, 11.073], [3.577, 0.885, 5.986], [9.41, 1.075, 10.322], [5.981, 5.101, 11.969], [0.49, 9.436, 11.664], [8.545, 7.534, 8.371], [7.47, 6.003, 20.426], [1.905, 4.436, 17.435], [2.218, 7.122, 20.723], [2.249, 7.27, 18.577], [4.051, 3.93, 13.816], [9.22, 1.871, 20.724], [3.91, 10.389, 16.674], [7.468, 8.53, 20.234], [7.414, 3.64, 13.692], [3.968, 4.539, 21.823], [3.96, 3.282, 20.24], [5.719, 8.495, 22.186], [2.218, 1.874, 20.724], [7.558, 7.533, 16.538], [5.721, 7.121, 20.718], [3.968, 9.788, 21.821], [2.221, 5.688, 22.252], [0.32, 9.972, 16.36], [1.29, 8.723, 12.803], [0.466, 8.529, 20.236], [7.44, 8.812, 18.152], [9.308, 0.689, 16.828], [3.785, 3.381, 18.007], [5.722, 5.687, 22.246], [0.467, 3.28, 20.242], [7.467, 10.216, 16.467], [5.546, 0.921, 16.764], [5.72, 1.871, 20.722], [9.22, 3.244, 22.194], [2.216, 8.496, 22.192], [5.719, 0.435, 22.249], [2.22, 0.437, 22.25], [3.968, 0.756, 20.43], [7.468, 3.279, 20.238], [7.096, 5.104, 17.31], [8.861, 3.083, 14.906], [7.622, 3.444, 18.182], [0.462, 3.231, 18.076], [3.927, 8.965, 18.135], [3.959, 7.666, 16.549], [7.708, 2.451, 16.429], [0.469, 9.784, 21.821], [7.47, 9.784, 21.819], [9.22, 0.434, 22.251], [8.953, 0.906, 14.654], [5.745, 2.407, 18.47], [5.759, 7.472, 18.56], [9.062, 6.142, 16.899], [9.166, 7.346, 18.612], [7.47, 0.754, 20.432], [2.42, 6.281, 16.814], [5.706, 6.467, 16.669], [9.218, 8.492, 22.189], [0.469, 8.687, 18.074], [2.186, 2.136, 18.544], [7.471, 4.537, 21.819], [4.244, 2.484, 16.361], [9.218, 5.686, 22.248], [4.252, 5.217, 17.391], [0.47, 4.536, 21.825], [-0.03, 2.374, 16.314], [5.718, 3.247, 22.19], [2.099, 9.765, 18.403], [0.47, 0.753, 20.431], [0.471, 6.001, 20.432], [2.218, 3.246, 22.196], [9.221, 7.12, 20.719], [3.96, 8.531, 20.236], [9.226, 9.854, 18.365], [3.968, 6.005, 20.431], [9.393, 4.887, 15.38], [0.454, 7.07, 16.682], [2.178, 0.552, 17.083], [9.209, 2.01, 18.572], [7.08, 3.488, 8.98], [2.536, 7.688, 13.574], [5.86, 4.576, 13.776], [5.822, 0.863, 14.718], [4.413, 2.156, 14.479], [9.432, 4.575, 18.176], [5.379, 7.699, 12.048], [5.729, 6.023, 14.777], [7.354, 10.42, 14.547], [0.105, 9.852, 14.395], [7.672, 4.231, 11.783], [7.723, 1.486, 12.163]]}, "run_times": ["melt and quench of 2 cells with the learned potential PET-MAD, 64 runs (158 atoms): 2,067 to 6,569 s each on 4 vCPUs (AMD EPYC, Intel Xeon).", "r²SCAN relaxation, 126 runs (158 atoms): 96 to 869 s each on 16 vCPUs (AMD EPYC, Intel Xeon).", "HSE06 single point, 4 runs (158 atoms): 362 to 880 s each on 16 vCPUs (AMD EPYC, Intel Xeon)."]}